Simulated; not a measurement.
{"formula": "CsYMnTe3", "space_group": "Cmcm", "property": "altermagnetism and spin splitting", "method": {"name": "r²SCAN+rVV10", "program": "dft", "known_error": "Its classing of a given order agreed with a second analysis for all 137 antiferromagnets in our tests, so it is as sure as the calculated order and structure."}, "notes": ["In the calculated order, spins are opposed in all of the Mn–Mn pairs at 4.43 Å and in none at 6.00 Å. The real crystal's pattern can be another.", "The values leave out spin–orbit coupling.", "The remaining notes are on the crystal's structure and ground state.", "Without a U, the gap in r²SCAN+rVV10 of a compound with moments on an open d shell can be several times too narrow.", "With spin–orbit coupling a gap in r²SCAN+rVV10 is usually too narrow, so it needn't be nearer the real one than the gap without.", "r²SCAN+rVV10 can choose the wrong magnetic order, or give one to a crystal that really has none."], "caution": "The crystal's structure or ground state is in some doubt; see the notes after the results.", "values": {"is_altermagnet": false, "largest_spin_moment_within_a_sphere_μB": 4.26}, "structure": {"cell": {"a": 4.428, "b": 16.717, "c": 11.709}, "sites": [["Cs", "4c", 0, 0.2564, 0.25], ["Y", "4a", 0, 0, 0], ["Mn", "4c", 0, 0.5398, 0.25], ["Te", "4c", 0, 0.9417, 0.25], ["Te", "8f", 0, 0.3762, 0.5539]], "relaxed_in": "r²SCAN+rVV10", "starting_structure": "a calculated one, made by putting other elements into a structure from the Materials Project or the Crystallography Open Database and relaxing it with the learned potential PET-OMat"}, "ground_state": {"method": "r²SCAN+rVV10", "program": "dft", "energy_above_hull_meV_per_atom": 0, "magnetic_order": "antiferromagnetic"}, "notes_on_the_results": {"notes": ["It isn't an altermagnet, since a translation takes one spin's atoms to the other's, which makes the two spins' bands the same at every k-point. None of the orders that were searched is one.", "The remaining notes are on the crystal's structure and ground state.", "The ground state's band edges weren't searched for again with spin–orbit coupling, so its gap with that may be too wide."]}}